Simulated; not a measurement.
{"formula": "CuInSb2Se5", "space_group": "Cmc2_1", "property": "refractive index and optical absorption", "method": {"name": "r²SCAN+rVV10 by independent particles, moved to HSE06's gap, without excitons, local fields, phonons or spin–orbit coupling", "program": "dft", "known_error": "In our tests on 54 crystals with direct gaps over 1.2 eV, it missed the refractive index measured below the gap by 3% on average, while Abbe numbers were about a quarter too high, and absorption near the edge was often only half the measured."}, "notes": ["The onsets share the error of HSE06's gap. In our tests on 80 compounds of Cu or Ag, HSE06 missed the measured gap by 0.35 eV on average, and was usually too narrow.", "The remaining notes are on the crystal's structure and ground state.", "r²SCAN+rVV10 puts Cu's and Ag's filled d levels too high, so such a compound's gap is typically 0.6 to 1.1 eV too narrow, and can close."], "caution": "Some of these results are doubtful; see the notes after them.", "structure": {"cell": {"a": 3.905, "b": 18.358, "c": 12.484}, "sites": [["Cu", "4a", 0, 0.0682, 0], ["In", "4a", 0, 0.2767, 0.4421], ["Sb", "4a", 0, 0.3981, 0.207], ["Sb", "4a", 0, 0.4061, 0.8025], ["Se", "4a", 0, 0.0051, 0.167], ["Se", "4a", 0, 0.1306, 0.4464], ["Se", "4a", 0, 0.189, 0.0748], ["Se", "4a", 0, 0.2082, 0.7778], ["Se", "4a", 0, 0.4622, 0.3993]], "relaxed_in": "r²SCAN+rVV10", "starting_structure": "a calculated one from the Alexandria database"}, "values": {"refractive_index_at_long_wavelengths": 3.76, "electronic_permittivity": 14.1, "refractive_index_at_589_nm": 5.04, "refractive_index_at_589_nm_by_polarisation": {"along a": 5.94, "along b": 4.58, "along c": 4.47}, "birefringence_at_long_wavelengths": 0.514, "birefringence_at_589_nm": 1.474, "abbe_number": null, "onset_of_direct_absorption_at_1_per_μm_eV": 1.41, "onset_above_band_gap_eV": 0.41, "onset_of_direct_absorption_at_10_per_μm_eV": 1.83, "direct_absorption_at_589_nm_per_μm": 30, "efficiency_of_an_ideal_solar_cell_0.5_μm_thick_by_direct_absorption_percent": 20.4}, "ground_state": {"method": "r²SCAN+rVV10", "program": "dft", "energy_above_hull_meV_per_atom": 62, "magnetic_order": "none"}, "notes_on_the_results": {"notes": ["Every transition is moved up by 0.56 eV, which makes the least direct gap 1.01 eV, as in HSE06. That is also its band gap, to within 0.02 eV.", "The transition across r²SCAN+rVV10's least direct gap, at Γ, is forbidden or nearly so: its Kane energy 2|p|²/m is under 0.01 eV. The first transition at that point whose mean Kane energy is 1 eV or more lies 0.65 eV higher.", "Direct absorption that is under 1 per μm, but can still matter in a thick piece, begins at the least direct gap of 1.01 eV.", "Some polarisation reaches 1 per μm at 1.38 eV, and at 1.66 eV all of them do, a spread of 0.28 eV. By axis, it is first reached at 1.38 eV along a, 1.63 eV along b and 1.66 eV along c.", "Up to 8 eV, the mean ε₂, smoothed by 0.1 eV, has a peak of 21 at 2.8 eV.", "Light of 589 nm lies above the direct gap, so the index there is the real part of a complex one, which we haven't tested and which can change fast with the wavelength. The mean index doesn't rise from 656 nm to 486, where it is 5.07 and 4.64, so it has no Abbe number.", "Sunlight (AM1.5G) offers 48.0 mA/cm² above the band gap of 1.00 eV, of which a film 500 nm thick on a mirror, with no reflection at its front, absorbs 31.6. With only the radiative loss of a perfect absorber with that gap, a film's efficiency would be 20.4%. That is as uncertain as the absorption near the edge.", "The shift exceeds the gap that it corrects, so the strength of the absorption near the edge is uncertain. If p, d or f levels of Sb form a band edge, spin–orbit coupling mixes them, which can brighten a weak or forbidden transition, though not one that parity forbids, and can shrink the spread between polarisations.", "Spin–orbit coupling, which is left out, narrows the least direct gap by 0.05 eV, and may move the onsets by as much."]}, "run_times": {"this_property": ["HSE06 single point with band energies (18 atoms, 60 k-points, bands at 5 k-points): 2.0 min on 32 vCPUs (Intel Xeon).", "r²SCAN+rVV10 single point with independent-particle optics (18 atoms, 80 k-points, 224 bands, k·p interpolation between the k-points): 96 s on 16 vCPUs (Intel Xeon).", "r²SCAN+rVV10 single point with independent-particle optics (18 atoms, 80 k-points, 1 k-point for the optics, 23 empty bands): 50 s on 16 vCPUs (Intel Xeon).", "Together these used 1.7 vCPU-hours."]}}